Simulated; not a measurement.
{"formula": "Rb2GdTmO4", "space_group": "P-3m1", "property": "relaxed structure and formation energy", "method": {"name": "r²SCAN", "program": "our DFT code", "known_error": "On compounds of trivalent lanthanides with 4f in the core in our tests, it missed measured volumes by 1.5% and five formation enthalpies by 0.1 eV per atom on average. Its competing phases and elements may have used any of our builds. Put on one zero, their energies agreed within 0.13 meV per atom in nine of ten, but about one magnetic run in fifty ended in another state."}, "notes": ["A learned potential took the relaxation's first steps, and DFT finished it. No distortion of lower symmetry was looked for, except any that an order of spins or orbitals brings, so the crystal may be unstable against one.", "The hull is built from a list of measured and predicted phases of these elements, in the same method. Most of those were relaxed by a learned potential and then loosely by DFT, which in a few left the potential's cell as it was.", "A label such as O1 counts that element's sites, in the structure's order.", "Our list of phases has no other structure of this formula, so none was compared.", "Tm is calculated as trivalent, with its 4f electrons held in the core, so their moment and levels are left out. Its PAW file is pslibrary's, regenerated with an added f projector that was set by agreement with VASP.", "Holding 4f in the core leaves false steps in formation energy from one lanthanide to the next. In our tests against measurement, and relative to La₂O₃, the sesquioxides in plain r²SCAN are bound too weakly by 0.4 eV for each Pr, 0.25 for Nd and 0.1 for Sm, and too strongly by up to 0.1 for Tb to Er and 0.2 for Tm. Gd's and Lu's, with 4f in the valence, are 0.15 and 0.2 too weak on that scale. The steps are smaller in alloys. The energy above the hull mostly cancels these steps. A frozen 4f shell overstates the lanthanides' contraction. In our r²SCAN tests against measured cells, insulators' volumes were typically 2% too large with Pr or Nd and 1 to 2% too small with Dy to Tm, against 0.5% too large with Y, La or Lu. Tm's empty 4f level may really lie below the conduction band, and narrow the gap.", "Its gap is called direct or indirect in the zone of the magnetic cell, which is twice as large as the crystal's primitive cell and folds its bands.", "The gap in r²SCAN is usually too narrow, unless a real 4f level lies inside it.", "r²SCAN can choose the wrong magnetic order, or give one to a crystal that really has none."], "values": {"formation_energy_eV_per_atom": -2.943, "energy_above_hull_meV_per_atom": 7, "band_gap_eV": 4.05, "gap_is_direct": false, "least_direct_gap_eV": 4.07, "density_g_per_cm3": 6.86, "volume_Å3_per_atom": 16.99, "magnetic_order_without_the_4f_moments_of_Tm": "antiferromagnetic", "kind_of_order_is_decided_in_this_method": true, "net_moment_without_the_4f_moments_of_Tm_μB_per_formula_unit": 0.0, "dimensions_of_bonding": 3, "is_polar": false, "nearest_neighbours_Å": {"Tm–O": 2.29, "Gd–O": 2.33, "Rb–O": 2.9}, "neighbours": {"Rb": "6 O (3 at 2.90 and 3 at 2.91 Å) [RbO₆ trigonal prism]", "Gd": "6 O at 2.33 Å [GdO₆ octahedron, angles 84 to 96°]", "Tm": "6 O at 2.29 Å [TmO₆ octahedron, angles 81 to 99°]", "O1": "3 Tm at 2.29 Å and 3 Rb at 2.91 Å", "O2": "3 Gd at 2.33 Å and 3 Rb at 2.90 Å"}, "shortest_distances_of_other_pairs_Å": {"Rb–Rb": 3.47, "Gd–Gd": 3.47, "Tm–Tm": 3.47, "Rb–Tm": 3.79, "Rb–Gd": 3.85}, "lowest_mixture_of_other_formulas": [{"formula": "RbGdO2", "space_group": "R-3m", "share_of_atoms": 0.5, "formation_energy_eV_per_atom": -2.863, "structure_is_from": "the Materials Project"}, {"formula": "RbTmO2", "space_group": "R-3m", "share_of_atoms": 0.5, "formation_energy_eV_per_atom": -3.037, "structure_is_from": "the Materials Project"}], "energy_above_that_mixture_meV_per_atom": 7}, "structure": {"cell": {"a": 3.474, "c": 13.003}, "sites": [["Rb", "2d", "1/3", "2/3", 0.2529], ["Gd", "1a", 0, 0, 0], ["Tm", "1b", 0, 0, 0.5], ["O", "2d", "1/3", "2/3", 0.5848], ["O", "2d", "1/3", "2/3", 0.9086]], "relaxed_in": "r²SCAN", "before_relaxation": {"source": "a calculated one from the Open Quantum Materials Database", "space_group": "P-3m1", "cell": {"a": 3.463, "c": 12.923}, "sites": [["Rb", "2d", "1/3", "2/3", 0.2514], ["Gd", "1a", 0, 0, 0], ["Tm", "1b", 0, 0, 0.5], ["O", "2d", "1/3", "2/3", 0.5864], ["O", "2d", "1/3", "2/3", 0.9078]]}}, "notes_on_the_results": {"notes": ["Through its 6 O, Gd shares edges with 6 Gd. Through its 6 O, Tm shares edges with 6 Tm. That count leaves out Rb.", "The formation energy is relative to bcc Rb, ferromagnetic hcp Gd, hcp Tm (taken without spin, though weak 5d moments would lower that metal by about 25 meV per atom in r²SCAN with 4f frozen) and O₂ molecules."]}, "run_times": {"relaxation_and_ground_state": ["The learned potential PET-OMat, first guess at the structure, which DFT may not use (8 atoms): 7 s on 4 vCPUs (Intel Xeon).", "Our DFT code, r²SCAN single point, 7 runs (spin-polarised): from 12 s (8 atoms, 72 k-points, light settings) to 29 s (8 atoms, 324 k-points) on 4 vCPUs (Intel Xeon), summing to 2.4 min.", "Our DFT code, r²SCAN single point, 3 runs (spin-polarised): from 24 s to 28 s (both of those: 32 atoms, 24 k-points, light settings) on 16 vCPUs (Intel Xeon), summing to 76 s.", "Our DFT code, r²SCAN relaxation (8 atoms, 98 k-points, spin-polarised, 5 steps): 23 s on 4 vCPUs (Intel Xeon).", "Our DFT code, r²SCAN single point with band energies, 2 runs (16 atoms, 162 k-points, spin-polarised): 30 s (bands at 10 k-points) and 84 s (bands at 64 k-points) on 16 vCPUs (Intel Xeon).", "Together these used 62 vCPU-minutes."]}}